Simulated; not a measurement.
{"material": "amorphous SiO₂/largely crystalline HfO₂ with an oxide layer of 75% B and 25% La", "family": "dipole layers between amorphous silica and largely crystalline hafnia", "design": {"dopant": "B", "codopant": "La", "share": 25}, "added_cations_1e14_per_cm2": {"B": 5.44, "La": 1.81}, "method": "Learned potentials made this structure. NEP89 quenched the two films, and PET-MAD relaxed them, and then, with every mass set to 25 u, melted the middle of the stack at 5000 K, held it at 3200 K for 4.5 ps, cooled it to 1400 K in 9 ps and then to 100 K, and relaxed it. r²SCAN at 500 eV (PAW, Γ point, dipole correction) then relaxed it for up to 12 steps, towards 0.12 eV/Å. Atoms tagged 0 stayed where the potentials put them, and those tagged 2 moved as one body. The undoped stacks' and crystalline oxides' values were calculated beforehand in the DFT code, with the same PAW files. A threshold shift is the vacuum step of a blank, which is the same stack with a layer of HfO₂, less this stack's.", "check_against_measurements": "This method missed its check: for six elements, differences between mean shifts were 0.32 V off, where 0.25 was allowed and predicting no change gives 0.44. That supports a large change's direction, and not its size. The other quantities are unchecked.", "limits": "There is no silicon channel, gate metal or fixed charge, and the layer was put at the interface by hand. The potentials have no explicit long-range electrostatics. PET-MAD's energies favour large dipoles more than r²SCAN's do, so it probably exaggerates differences between layers. The slab's free faces can set its gap. The melt's height is fixed by an assumed volume for each oxide, which the added thickness mostly repeats.", "note": "This is one small glass. Its step scatters from glass to glass by 0.6 to 1.2 V, depending on the layer, so only the mean of many is a prediction. A state's shares are as the DFT code divides it among the atoms, and another division would give other shares.", "zero_of_the_shifts": "The blank only adds HfO₂ to HfO₂, which should shift nothing, yet its vacuum step lies 0.26 ± 0.05 V from that of the stack with no layer, for an unknown cause. So the zero of these shifts is unsure by about that much, and those from the blank were mostly more negative than the measured ones.", "threshold_shift_of_all_cells_V": {"mean": -0.348, "standard_error": 0.078, "cells": 126, "mean_from_the_stack_with_no_layer": -0.085}, "r2SCAN": {"vacuum_step_hafnia_less_silica_eV": -1.821, "slab_gap_eV": 3.175, "highest_filled_state_shares": {"O": 0.93, "Si": 0.0, "Hf": 0.01, "B": 0.02, "La": 0.03}, "lowest_empty_state_shares": {"O": 0.4, "Si": 0.0, "Hf": 0.6, "B": 0.0, "La": 0.0}, "threshold_shift_V": 0.432, "largest_force_left_eV_per_angstrom": 0.097, "dopants": {"B": {"effective_coordination_number": 3.25, "oxygen_bond_angstrom": 1.412, "share_of_its_oxygens_on_Si": 0.12, "share_of_its_oxygens_on_Hf": 0.56}, "La": {"effective_coordination_number": 3.63, "oxygen_bond_angstrom": 2.313, "share_of_its_oxygens_on_Si": 0.17, "share_of_its_oxygens_on_Hf": 0.5}}, "Si_O_Si_bridges": 45, "oxygens_on_one_Si": 6, "O_O_bonds": 0}, "structure_from_the_learned_potentials": {"cell_angstrom": [10.5, 10.5, 29.0], "elements": "O O O Si O O Si Si O O O O O O Si O O Si Si O O O Si O O Si Si Si Si O O O Si Si O O O O O O O O O Si O Si O O O O O O Si Si Si O Si O Si O Si O O Si O Si Si O O O O O O O Hf O O O Hf O O O Hf O O O O Hf Hf Hf O Hf Hf Hf O Hf Hf O Hf O Hf Hf O O O Hf Hf O O O O O Hf O O O Hf O O O Hf Hf O Hf O Hf Hf O O O O O O O O O Hf O O O O O O O O O O B O O O O O B O B O B O B O La B La", "tags": "00101011101100111000011000001111010101111000110011001100011111110000110021212221121112122211212111211121221221111212221222212111111222112222121211111111111111111111", "positions_angstrom": [[1.993, 1.491, 8.935], [4.124, 2.274, 7.538], [2.211, 9.031, 12.336], [9.264, 4.665, 6.014], [8.611, 8.575, 9.919], [5.684, 2.677, 5.507], [5.262, 10.482, 9.507], [3.837, 3.893, 11.222], [8.426, 0.463, 10.516], [8.797, 4.752, 7.569], [7.624, 8.507, 12.442], [0.898, 5.71, 9.758], [2.145, 7.383, 7.999], [10.11, 0.345, 8.691], [6.53, 5.32, 10.777], [10.146, 8.698, 12.419], [3.604, 3.562, 9.679], [0.971, 0.713, 7.928], [4.201, 2.12, 5.933], [4.209, 0.537, 5.571], [8.827, 8.846, 6.024], [4.141, 2.558, 12.051], [8.799, 10.053, 9.246], [0.707, 1.694, 6.645], [6.186, 9.282, 6.003], [2.077, 8.446, 6.766], [9.853, 7.606, 6.334], [4.667, 9.713, 6.391], [4.327, 0.944, 12.103], [3.246, 0.553, 13.258], [7.638, 4.78, 11.797], [6.731, 4.746, 9.256], [0.854, 7.152, 8.963], [8.916, 4.824, 12.803], [7.365, 2.613, 7.638], [5.033, 4.958, 11.317], [4.688, 10.034, 7.98], [4.071, 0.3, 10.612], [1.274, 6.654, 12.164], [0.916, 8.288, 10.125], [0.088, 9.716, 17.358], [10.065, 7.369, 7.96], [2.804, 2.816, 5.36], [7.881, 3.848, 8.555], [6.166, 1.36, 9.638], [7.526, 1.791, 10.47], [1.689, 9.894, 7.37], [1.978, 3.761, 7.637], [10.299, 4.478, 11.932], [6.661, 6.898, 10.632], [3.549, 8.567, 6.09], [7.71, 10.076, 8.027], [2.726, 9.575, 13.768], [1.055, 5.296, 11.343], [2.926, 2.761, 8.505], [8.186, 3.61, 5.341], [1.425, 3.113, 6.251], [6.103, 9.298, 10.222], [8.954, 8.008, 13.28], [9.208, 8.382, 14.829], [7.262, 8.361, 10.854], [8.861, 3.813, 14.03], [5.742, 0.501, 12.736], [1.0, 8.191, 11.749], [9.304, 6.249, 5.597], [7.235, 2.443, 6.016], [7.643, 9.903, 6.416], [7.726, 0.898, 5.725], [8.448, 2.967, 9.8], [2.372, 4.399, 11.763], [0.268, 4.088, 5.681], [0.856, 7.983, 5.782], [8.25, 4.907, 23.606], [4.038, 3.791, 14.793], [1.705, 3.154, 23.23], [0.455, 6.721, 18.431], [8.247, 1.407, 23.602], [0.234, 10.155, 21.845], [9.62, 8.404, 22.132], [4.133, 1.534, 20.041], [1.794, 4.808, 19.458], [0.232, 3.156, 21.843], [1.867, 5.355, 17.174], [9.416, 8.587, 19.955], [5.289, 2.693, 18.464], [2.957, 10.162, 21.647], [6.024, 1.805, 16.332], [1.706, 10.155, 23.233], [1.706, 6.653, 23.226], [6.957, 6.654, 23.234], [8.691, 7.049, 17.364], [3.326, 3.474, 19.343], [4.372, 8.407, 22.129], [3.396, 10.044, 19.388], [3.0, 8.407, 23.599], [7.432, 10.085, 19.572], [8.678, 6.72, 19.265], [6.928, 8.06, 19.667], [6.953, 3.154, 23.231], [1.638, 7.291, 16.174], [0.212, 10.106, 19.315], [2.015, 6.82, 19.747], [0.557, 1.406, 23.659], [1.681, 8.824, 19.883], [3.0, 4.904, 23.597], [9.62, 1.405, 22.131], [10.223, 7.931, 16.483], [5.809, 8.408, 23.659], [5.482, 3.154, 21.841], [1.806, 0.804, 18.787], [5.404, 0.066, 18.875], [3.806, 5.778, 16.036], [7.606, 3.606, 19.535], [2.959, 6.656, 21.643], [7.426, 9.706, 17.574], [5.485, 6.656, 21.844], [4.367, 1.404, 22.131], [0.559, 4.908, 23.656], [9.226, 4.787, 19.933], [8.208, 10.155, 21.648], [6.955, 10.155, 23.231], [9.618, 4.905, 22.132], [8.25, 8.405, 23.604], [1.844, 0.45, 16.592], [0.559, 8.402, 23.657], [5.384, 6.838, 19.101], [3.636, 7.849, 16.26], [5.549, 4.228, 16.639], [3.7, 1.126, 16.15], [7.519, 3.147, 17.607], [0.619, 1.797, 15.843], [8.207, 6.655, 21.648], [0.234, 6.654, 21.837], [5.808, 4.905, 23.656], [4.441, 5.006, 20.002], [0.864, 4.65, 15.71], [4.371, 4.905, 22.127], [5.806, 1.404, 23.657], [2.953, 3.15, 21.644], [2.999, 1.406, 23.607], [9.288, 0.912, 19.804], [8.204, 3.158, 21.647], [7.226, 2.162, 11.998], [5.486, 10.156, 21.838], [6.733, 1.592, 19.947], [1.634, 9.849, 14.929], [9.035, 6.39, 13.218], [5.465, 1.471, 19.284], [3.784, 8.543, 14.416], [3.344, 6.74, 18.283], [4.27, 8.292, 20.07], [5.442, 9.997, 16.182], [6.911, 5.466, 19.208], [6.04, 2.997, 17.177], [2.84, 3.613, 17.469], [4.486, 4.539, 15.813], [5.607, 7.986, 17.315], [6.927, 1.19, 12.96], [7.716, 0.969, 14.0], [5.042, 0.843, 16.207], [3.074, 9.379, 17.513], [8.67, 2.184, 15.56], [6.234, 9.263, 17.052], [1.965, 3.208, 14.436]]}, "structure_after_r2SCAN": {"cell_angstrom": [10.5, 10.5, 29.0], "elements": "O O O Si O O Si Si O O O O O O Si O O Si Si O O O Si O O Si Si Si Si O O O Si Si O O O O O O O O O Si O Si O O O O O O Si Si Si O Si O Si O Si O O Si O Si Si O O O O O O O Hf O O O Hf O O O Hf O O O O Hf Hf Hf O Hf Hf Hf O Hf Hf O Hf O Hf Hf O O O Hf Hf O O O O O Hf O O O Hf O O O Hf Hf O Hf O Hf Hf O O O O O O O O O Hf O O O O O O O O O O B O O O O O B O B O B O B O La B La", "tags": "00101011101100111000011000001111010101111000110011001100011111110000110021212221121112122211212111211121221221111212221222212111111222112222121211111111111111111111", "positions_angstrom": [[1.993, 1.491, 8.935], [4.124, 2.274, 7.538], [1.895, 9.358, 12.256], [9.264, 4.665, 6.014], [8.558, 8.604, 9.898], [5.684, 2.677, 5.507], [5.214, 10.575, 9.477], [3.792, 4.007, 11.204], [8.42, 0.492, 10.514], [8.797, 4.752, 7.569], [7.393, 8.55, 12.334], [0.872, 5.73, 9.758], [2.145, 7.383, 7.999], [10.11, 0.345, 8.691], [6.438, 5.396, 10.659], [9.942, 8.713, 12.355], [3.554, 3.595, 9.681], [0.971, 0.713, 7.928], [4.201, 2.12, 5.933], [4.209, 0.537, 5.571], [8.827, 8.846, 6.024], [4.28, 2.728, 12.013], [8.79, 10.08, 9.243], [0.707, 1.694, 6.645], [6.186, 9.282, 6.003], [2.077, 8.446, 6.766], [9.853, 7.606, 6.334], [4.667, 9.713, 6.391], [4.271, 1.108, 12.03], [3.125, 0.815, 13.125], [7.554, 4.881, 11.7], [6.674, 4.714, 9.198], [0.854, 7.152, 8.963], [8.778, 4.98, 12.741], [7.365, 2.613, 7.638], [4.941, 5.13, 11.224], [4.688, 10.034, 7.98], [4.014, 0.458, 10.541], [1.259, 6.802, 12.15], [0.833, 8.32, 10.09], [-0.607, 10.319, 17.201], [10.065, 7.369, 7.96], [2.804, 2.816, 5.36], [7.881, 3.848, 8.555], [6.169, 1.418, 9.63], [7.522, 1.818, 10.482], [1.689, 9.894, 7.37], [1.978, 3.761, 7.637], [10.259, 4.674, 11.998], [6.593, 6.951, 10.409], [3.549, 8.567, 6.09], [7.71, 10.076, 8.027], [2.434, 9.955, 13.654], [1.044, 5.424, 11.347], [2.926, 2.761, 8.505], [8.186, 3.61, 5.341], [1.425, 3.113, 6.251], [6.008, 9.368, 10.174], [8.7, 8.122, 13.202], [8.766, 8.656, 14.706], [7.153, 8.405, 10.736], [8.793, 3.955, 13.957], [5.656, 0.577, 12.655], [0.841, 8.312, 11.714], [9.304, 6.249, 5.597], [7.235, 2.443, 6.016], [7.643, 9.903, 6.416], [7.726, 0.898, 5.725], [8.45, 3.0, 9.817], [2.318, 4.492, 11.741], [0.268, 4.088, 5.681], [0.856, 7.983, 5.782], [7.471, 5.661, 23.559], [3.19, 4.457, 14.747], [0.926, 3.908, 23.183], [-0.275, 7.43, 18.381], [7.468, 2.162, 23.555], [-0.545, 10.909, 21.798], [8.841, 9.158, 22.084], [3.381, 2.271, 19.996], [1.074, 5.542, 19.418], [-0.547, 3.91, 21.796], [1.156, 6.012, 17.207], [8.654, 9.311, 19.906], [4.596, 3.441, 18.428], [2.178, 10.916, 21.6], [5.372, 2.454, 16.318], [0.927, 10.909, 23.185], [0.927, 7.408, 23.179], [6.178, 7.408, 23.187], [7.9, 7.72, 17.352], [2.598, 4.192, 19.318], [3.593, 9.161, 22.082], [2.637, 10.781, 19.328], [2.221, 9.161, 23.551], [6.673, 10.827, 19.522], [7.882, 7.442, 19.243], [6.155, 8.801, 19.66], [6.174, 3.908, 23.184], [0.967, 7.918, 16.154], [-0.556, 10.788, 19.14], [1.275, 7.58, 19.706], [-0.222, 2.16, 23.611], [0.904, 9.564, 19.83], [2.222, 5.658, 23.55], [8.841, 2.159, 22.084], [9.536, 8.449, 16.502], [5.03, 9.163, 23.612], [4.703, 3.908, 21.794], [1.057, 1.467, 18.664], [4.657, 0.821, 18.807], [3.087, 6.393, 16.082], [6.797, 4.329, 19.478], [2.18, 7.41, 21.596], [6.698, 10.392, 17.541], [4.706, 7.411, 21.797], [3.588, 2.158, 22.084], [-0.22, 5.662, 23.609], [8.431, 5.52, 19.899], [7.429, 10.909, 21.6], [6.176, 10.909, 23.184], [8.839, 5.659, 22.084], [7.472, 9.159, 23.557], [1.255, 0.993, 16.452], [-0.22, 9.156, 23.61], [4.63, 7.585, 19.079], [2.942, 8.447, 16.228], [4.849, 4.859, 16.504], [3.046, 1.81, 16.145], [6.823, 3.858, 17.565], [-0.018, 2.324, 15.774], [7.428, 7.409, 21.601], [-0.544, 7.408, 21.79], [5.029, 5.659, 23.608], [3.694, 5.743, 19.974], [0.023, 5.323, 15.846], [3.592, 5.659, 22.08], [5.027, 2.158, 23.61], [2.174, 3.905, 21.596], [2.22, 2.161, 23.559], [8.5, 1.583, 19.62], [7.425, 3.913, 21.6], [7.247, 2.192, 12.016], [4.708, 10.91, 21.791], [5.965, 2.326, 19.955], [1.353, 10.381, 14.795], [8.832, 6.51, 13.236], [4.721, 2.21, 19.242], [3.377, 8.859, 14.358], [2.616, 7.461, 18.27], [3.483, 9.036, 20.036], [4.754, 10.662, 16.104], [6.126, 6.2, 19.152], [5.348, 3.685, 17.103], [2.113, 4.259, 17.463], [3.728, 5.161, 15.748], [4.902, 8.667, 17.284], [6.77, 1.321, 12.997], [7.343, 1.254, 14.196], [4.378, 1.511, 16.175], [2.395, 10.022, 17.49], [8.089, 2.632, 15.699], [5.524, 9.931, 16.989], [1.034, 3.927, 14.427]]}, "run_times": ["melt and quench of 2 cells with the learned potential PET-MAD, 64 runs (164 atoms): 2,804 to 8,060 s each on 4 vCPUs (AMD EPYC, Intel Xeon).", "r²SCAN relaxation, 128 runs (164 atoms): 140 to 1,223 s each on 16 vCPUs (AMD EPYC, Intel Xeon).", "HSE06 single point, 4 runs (164 atoms): 433 to 554 s each on 16 vCPUs (AMD EPYC)."]}